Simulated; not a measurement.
{"formula": "BaCaTc2O8", "space_group": "P-3m1", "property": "electric field gradients and quadrupole couplings", "method": {"name": "r²SCAN", "program": "dft", "known_error": "In our tests on 74 crystals, none a known magnet or with a U, 83 quadrupole couplings lay typically 10% from the measured ones, but small ones can be far off, and in four salts with nearly degenerate d orbitals Fe's Mössbauer splittings were mostly 1.6 to 3 times too large."}, "notes": ["The gradients are for atoms at rest. Vzz is the tensor's principal value of largest size. A coupling is the size of eQVzz/h, for the isotope's tabulated quadrupole moment Q (Stone, IAEA, INDC(NDS)-0833, 2021). A site's number counts its element's sites in the structure's order.", "The gradients are those of the magnetic state, whose order, uneven filling of the orbitals or slight distortion can give a site a gradient or an asymmetry that the structure's symmetry forbids. Where it makes a site's atoms differ, the largest is given. An NQR line leaves out the hyperfine field of that order, which would split it.", "The remaining notes are on the crystal's structure and ground state.", "r²SCAN can choose the wrong magnetic order, or give one to a crystal that really has none."], "caution": "Some of these results are doubtful; see the notes after them.", "values": {"sites": {"Ba": {"Vzz_1e21_V_per_m2": -19.4, "asymmetry": 0.02, "isotope": "137Ba", "quadrupole_coupling_size_MHz": 111, "highest_NQR_line_MHz": 55.4}, "Ca": {"Vzz_1e21_V_per_m2": -2.91, "asymmetry": 0.06, "isotope": "43Ca", "quadrupole_coupling_size_MHz": 2.87, "highest_NQR_line_MHz": 0.615}, "Tc": {"Vzz_1e21_V_per_m2": -11.5, "asymmetry": 0.5, "isotope": "99Tc", "quadrupole_coupling_size_MHz": 35.8, "highest_NQR_line_MHz": 5.84}, "O1": {"Vzz_1e21_V_per_m2": -5.98, "asymmetry": 0.5, "Vzz_axis": "at 87° to its shortest bond (to Tc)", "isotope": "17O", "quadrupole_coupling_size_MHz": 3.7, "highest_NQR_line_MHz": 1.06}, "O2": {"Vzz_1e21_V_per_m2": -5.17, "asymmetry": 0.99, "isotope": "17O", "quadrupole_coupling_size_MHz": 3.2, "highest_NQR_line_MHz": 0.847}}}, "structure": {"cell": {"a": 5.849, "c": 7.574}, "sites": [["Ba", "1a", 0, 0, 0], ["Ca", "1b", 0, 0, 0.5], ["Tc", "2d", "1/3", "2/3", 0.2211], ["O", "2d", "1/3", "2/3", 0.9903], ["O", "6i", 0.1673, 0.8327, 0.2913]], "relaxed_in": "r²SCAN", "starting_structure": "a calculated one from the Alexandria database"}, "ground_state": {"method": "r²SCAN", "program": "dft", "energy_above_hull_meV_per_atom": 81, "magnetic_order": "antiferromagnetic", "kind_of_order_is_decided_in_this_method": false}, "notes_on_the_results": {"notes": ["By Löwdin's projections, O1's p orbital along the axis of Vzz holds 1.71 electrons, and the two across it 1.53 each on average; O2's p orbital along the axis of Vzz holds 1.73 electrons, and the two across it 1.56 each on average. These counts move charge from anions to cations, so they compare only between sites with like neighbours, and to about 0.03 electron. In our tests an imbalance of under 0.2 electron followed the gradient poorly.", "Where the asymmetry is near 1, Vzz's sign and axis say little.", "The remaining notes are on the crystal's structure and ground state.", "A distortion to a lower symmetry strains the crystal by up to 2.3% and shifts atoms by up to 0.08 Å, which is averaged out in the structure that is given.", "Without a U, the gap in r²SCAN of a compound with moments on an open d shell can be several times too narrow."]}, "run_times": {"this_property": ["r²SCAN single point with electric field gradients (24 atoms, 144 k-points, spin-polarised): 1.8 min on 16 vCPUs (Intel Xeon).", "r²SCAN single point (24 atoms, 144 k-points, spin-polarised): 2.3 min on 16 vCPUs (Intel Xeon).", "Together these used 65 vCPU-minutes."]}}